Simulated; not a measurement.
{"formula": "Sc8CP3Se3", "space_group": "R-3m", "property": "orbital make-up of the electronic states", "method": {"name": "r²SCAN, with Löwdin's projections of the states", "program": "our DFT code", "known_error": "In our tests on 61 crystals, our DFT code and VASP agreed within 0.05 eV on a centre and 1 point on a share nine times in ten, but another choice of orbitals often changes a share by 10 to 60% of itself, and typically moves a centre by 0.1 eV, or by 0.3 for an early metal's d and 0.7 for a metal's p."}, "notes": ["Our DFT code projects the states on free atoms' orbitals, made orthogonal by Löwdin's method, and our own script averages over energy, so counts and shares are approximate.", "A shell's centre is the mean energy of the middle 80% of its filled states, over all its element's atoms, and its marks are the means around their 10% and 90% points. Its count includes its share of the bonds, so a formally empty shell has one too.", "Energies are from the Fermi level, and states are counted down to −17 eV. A shell may have gaps between its marks, so its centre is a mean and needn't be a level. Weight in a distant band can pull a mark far out, and the centre too.", "Densities of states are of both spins, and are converged to about 5%, except beside narrow peaks and in dips. Those at the Fermi level are averaged over about 0.1 eV, so beside a steep edge they take in its tail.", "The rest of the states lies in shells that aren't named, such as most elements' outer s, or in no orbital, as between the atoms. Most metals' empty p shells aren't projected on, so their neighbours' counts and shares take in part of that weight.", "The d shell of Sc is wide enough to take in part of the neighbours' states, so its weight in the filled states and at the Fermi level can be too high.", "These states are calculated without spin–orbit coupling, which would split Se 4p."], "structure": {"cell": {"a": 7.449, "c": 18.734}, "sites": [["Sc", "6c", 0, 0, 0.2587], ["Sc", "18h", 0.1506, 0.8494, 0.0695], ["C", "3a", 0, 0, 0], ["P", "9e", 0.5, 0, 0], ["Se", "9d", 0.5, 0, 0.5]], "relaxed_in": "r²SCAN", "starting_structure": "a calculated one from the Alexandria database"}, "values": {"filled_shells": {"Sc 3d": {"electrons_per_atom": 1.9, "centre_eV": -2.88, "lower_mark_eV": null, "upper_mark_eV": -0.2}, "C 2p": {"electrons_per_atom": 3.5, "centre_eV": -2.64, "lower_mark_eV": -3.9, "upper_mark_eV": -2.4}, "P 3p": {"electrons_per_atom": 4.1, "centre_eV": -3.41, "lower_mark_eV": -5.0, "upper_mark_eV": -2.4}, "Se 4p": {"electrons_per_atom": 4.8, "centre_eV": -4.66, "lower_mark_eV": -5.8, "upper_mark_eV": -3.1}}, "states_at_the_fermi_level_per_eV_per_atom": 0.58, "mean_states_per_eV_per_atom_in_ranges_from_the_fermi_level": {"−1.5 to 0 eV": 0.22, "−0.3 to 0 eV": 0.6, "0 to 0.3 eV": 0.52, "0 to 1.5 eV": 0.6}, "shares_at_the_fermi_level_percent": {"Sc 3d": 85, "Se 4p": 2, "P 3p": 2, "the rest": 10}, "states_at_the_fermi_level_per_eV_per_atom_of_its_element": {"Sc 3d": 0.93, "C 2p": 0.03, "P 3p": 0.068, "Se 4p": 0.073}}, "ground_state": {"method": "r²SCAN", "program": "our DFT code", "energy_above_hull_meV_per_atom": 53, "magnetic_order": "none"}, "notes_on_the_results": {"notes": ["Part of Sc 3d lies far down, among the s bands, which pull its lower mark down to −7.8 eV, so that isn't given as a value.", "Within 1.5 eV of the Fermi level the density of states, per eV and atom and averaged over about 0.1 eV, is highest (0.87) at +1.30 eV. Unaveraged, it is under 0.002, as in a gap or a very light band, from about −1.72 to −1.12 eV."]}, "run_times": {"this_property": ["Our DFT code, r²SCAN single point with density of states (15 atoms, 6×6×6 k-mesh, 11×11×11 k-mesh for the density of states): 44 s on 16 vCPUs (Intel Xeon)."]}}